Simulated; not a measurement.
{"formula": "Li3Ni3FeO8", "space_group": "P-1", "property": "band gap", "method": {"name": "HSE06, without phonons or spin–orbit coupling", "program": "dft", "known_error": "In our tests on 44 magnetic insulators of 3d metals, HSE06 missed the measured gap, mostly an edge of absorption, by 0.7 eV on average, and was usually too wide."}, "notes": ["The least direct gap is taken within one spin.", "HSE06's band edges were sought on its k-mesh, at points where the ground state's bands lie at or near their edges, and where its own levels pointed to a narrower gap. So a place that symmetry doesn't fix is usually taken from those bands, and is only rough.", "HSE06 can hold up moments and open a false gap in a compound that is really a metal, as many with one d electron or a mixed valence are.", "Coordinates of k are in the reciprocal axes of the conventional cell.", "The remaining notes are on the crystal's structure and ground state.", "r²SCAN+U can choose the wrong magnetic order, or give one to a crystal that really has none."], "caution": "The crystal's structure or ground state is in some doubt; see the notes after the results.", "values": {"band_gap_eV": 1.7, "gap_type": "between opposite spins", "valence_top_at": "Γ", "conduction_bottom_at": "zone-boundary point k = (0.5, −0.5, 0.5)", "least_direct_gap_eV": 2.35, "least_direct_gap_at": "near k = (0.4, −0.4, 0.41)", "sizes_of_the_largest_moments_within_atomic_spheres_μB": {"Fe": 4.02, "Ni": 0.93, "O": 0.21}}, "structure": {"cell": {"a": 5.729, "b": 5.738, "c": 5.756, "alpha": 118.89, "beta": 90.5, "gamma": 119.63}, "sites": [["Li", "1a", 0, 0, 0], ["Li", "1c", 0, 0.5, 0], ["Li", "1d", 0.5, 0, 0], ["Ni", "1b", 0, 0, 0.5], ["Ni", "1f", 0.5, 0, 0.5], ["Ni", "1g", 0, 0.5, 0.5], ["Fe", "1h", 0.5, 0.5, 0.5], ["O", "2i", 0.2022, 0.9502, 0.7154], ["O", "2i", 0.2424, 0.5119, 0.7309], ["O", "2i", 0.249, 0.5374, 0.2914], ["O", "2i", 0.2526, 0.0112, 0.287]], "relaxed_in": "r²SCAN+U (U = 2.4 eV on Ni and 2.5 eV on Fe)", "starting_structure": "a calculated one from the Materials Project"}, "ground_state": {"method": "r²SCAN+U", "program": "dft", "energy_above_hull_meV_per_atom": 34, "band_gap_eV": 0.27, "magnetic_order": "ferrimagnetic"}, "notes_on_the_results": {"notes": ["The valence top is in the majority spin, and the conduction bottom in the other.", "The remaining notes are on the crystal's structure and ground state.", "The crystal's relaxation began in space group C2/m with 15 atoms in the primitive cell, and didn't keep that symmetry.", "Against the structure on which the magnetic orders were first compared, the lowest one's relaxation strains the crystal by up to 1.3% and shifts atoms by up to 0.18 Å."]}, "run_times": {"this_property": ["HSE06 single point with band energies, 3 runs (15 atoms, 48 k-points, spin-polarised): from 21 s (bands at 7 k-points) to 62 s (bands at 15 k-points) on 16 vCPUs, summing to 1.8 min."]}}